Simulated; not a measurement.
{"formula": "NdP", "space_group": "Fm-3m", "property": "relaxed structure and formation energy", "method": {"name": "r²SCAN", "program": "our DFT code", "known_error": "On compounds of trivalent lanthanides with 4f in the core in our tests, it missed measured volumes by 1.5% and five formation enthalpies by 0.1 eV per atom on average. Its competing phases and elements may have used any of our builds. Put on one zero, their energies agreed within 0.13 meV per atom in nine of ten, but about one magnetic run in fifty ended in another state."}, "notes": ["A learned potential took the relaxation's first steps, and DFT finished it. No distortion of lower symmetry was looked for, except any that an order of spins or orbitals brings, so the crystal may be unstable against one.", "The hull is built from a list of measured and predicted phases of these elements, in the same method. Most of those were relaxed by a learned potential and then loosely by DFT, which in a few left the potential's cell as it was.", "The states at the Fermi level are averaged over about 0.1 eV.", "The formation energy is relative to double hcp Nd and black P (measured enthalpies usually start from red P or else from white P, which lies higher).", "Our list of phases has no other structure of this formula, so none was compared.", "Nd is calculated as trivalent, with its 4f electrons held in the core, so their moment and levels are left out. Its PAW file is pslibrary's, regenerated with an added f projector that was set by agreement with VASP.", "Holding 4f in the core leaves false steps in formation energy from one lanthanide to the next. The energy above the hull mostly cancels these steps. A frozen 4f shell overstates the lanthanides' contraction."], "structure": {"cell": {"a": 5.907}, "sites": [["Nd", "4a", 0, 0, 0], ["P", "4b", 0.5, 0.5, 0.5]], "relaxed_in": "r²SCAN", "before_relaxation": {"source": "a measured one from the Crystallography Open Database", "space_group": "Fm-3m", "cell": {"a": 5.826}, "sites": [["Nd", "4a", 0, 0, 0], ["P", "4b", 0.5, 0.5, 0.5]]}}, "values": {"formation_energy_eV_per_atom": -1.792, "energy_above_hull_meV_per_atom": 0, "band_gap_eV": 0.0, "states_at_fermi_level_per_eV_per_atom": 0.08, "unenhanced_sommerfeld_coefficient_mJ_per_K2_per_mol_of_atoms": 0.19, "density_g_per_cm3": 5.65, "volume_Å3_per_atom": 25.76, "magnetic_order_without_4f_moments": "none", "dimensions_of_bonding": 3, "is_polar": false, "nearest_neighbours_Å": {"Nd–P": 2.95}, "neighbours": {"Nd": "6 P at 2.95 Å [NdP₆ octahedron]", "P": "6 Nd at 2.95 Å"}, "lowest_mixture_of_other_formulas": [{"formula": "Nd6P5", "space_group": "C2/m", "share_of_atoms": 0.786, "formation_energy_eV_per_atom": -1.642, "structure_is_from": "Alexandria"}, {"formula": "NdP2", "space_group": "P2_1/c", "share_of_atoms": 0.214, "formation_energy_eV_per_atom": -1.208, "structure_is_from": "the Materials Project"}], "energy_above_that_mixture_meV_per_atom": -243}, "measured": ["Measured at an unlisted temperature: a = 5.826 Å (Wyckoff, Crystal Structures, volume 1, 1963; COD 9008688). The relaxed volume is 4.2% larger.", "The measured magnetic order is antiferromagnetic, in a type I pattern, by neutron diffraction, on a powder, at low temperature (Schobinger-Papamantellos et al., Journal of Physics C: Solid State Physics, 1973). The calculation holds the 4f electrons of Nd in the core, and so leaves out their moments.", "The measured ordered moment of its Nd atoms is 1.83 μB, by neutron diffraction, on a powder (quoted by Werhahn et al., Angewandte Chemie International Edition, 2025). The calculation holds the 4f electrons of Nd in the core, and so leaves out their moments.", "The measured Néel temperature is 11 K (quoted by Chamorro et al., arXiv:2509.08110, 2025). The calculation holds the 4f electrons of Nd in the core, and so leaves out their moments.", "A real order can be non-collinear, or repeat over a longer distance than any of the few arrangements that are calculated.", "Measured: density 5.94 g/cm³ (X-ray).", "Measured: volume 22.93 Å³/atom (diffraction).", "Measured: volume 24.72 Å³/atom (diffraction)."], "notes_on_the_results": {"notes": ["Through its 6 P, Nd shares edges with 12 Nd, and corners with 6 Nd (Nd–P–Nd 180°).", "The relaxed crystal is itself among the listed phases, one from the Materials Project, and the Materials Project or the COD lists a sample in its space group.", "No lower state came from starting with parallel spins.", "It has no gap, as the valence and conduction bands overlap, by at least 0.58 eV."]}, "run_times": {"relaxation_and_ground_state": ["Our DFT code, r²SCAN single point, 4 runs (2 atoms): from 4 s (1,024 k-points, spin-polarised, light settings) to 5 s (6×6×6 k-mesh, spin-polarised) on 4 vCPUs, summing to 17 s.", "Our DFT code, r²SCAN relaxation, 2 runs (2 atoms): 6 s (12×12×12 k-mesh, 4 steps) and 8 s (16×16×16 k-mesh, 2 steps) on 4 vCPUs.", "Our DFT code, r²SCAN single point with band energies, 3 runs (2 atoms, 1,024 k-points): from 4 s (bands at 5 k-points) to 7 s (bands at 145 k-points) on 4 vCPUs, summing to 17 s.", "Together these used 3.2 vCPU-minutes."]}}